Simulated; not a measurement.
{"series": "Core levels after adsorption of MoF6 on bare oxides", "what_changes": "the oxide", "about": "These values are gathered from the members' own records, and the series may have further members that aren't given here. A pair of members is compared in the methods that have both. The methods disagree on it if two put it in opposite orders, each by more than any stated margin, and it's otherwise too close to tell if one is within that margin. Signs are counted likewise. A percentage is null where the mean size is within the margin. Agreement between methods doesn't show that they're right.", "quantities": [{"quantity": "F 1s binding energy from the clean face's vacuum level, in eV", "methods_and_checks": ["Plane-wave PAW DFT in VASP 6.6.1, as the difference of total energies with and without a core hole, corrected on a surface for the hole's periodic images. Each functional takes the same structure, which r²SCAN+rVV10 in our DFT code relaxed, mostly from a learned potential's proposal. Each element's binding energies are tied to one measured line, so the functionals' agreement on their size shows little, and it's their changes between members that test them. The runs have a frozen core, and on our test molecules r²SCAN's 2p shifts of Al, Si, P and S were on average 6 to 7% larger than all-electron PySCF's, by up to 0.6 eV, and some metals' were off by as large a share or more. A small shift whose initial- and final-state parts nearly cancel can be off by a larger one. A member with unlike atoms of an element gives the sort that its note names. Unless the quantity names an element, that atom can be of another element from one member to the next, as the one that binds comes first. Outside metals each face has its own zero, its vacuum level, so a change of binding energy between faces includes that of their potentials, and spectra wouldn't show it as it stands. Members can differ in their site and coverage, and their own records have the known errors."], "members": [{"member": "bare MgO(100)", "note": "1s of F in MoF6, bonded to Mo, and to Mg of the surface; its own record has a doubt; its sort is unchecked against measurements. Its energy was slow to settle, probably as electrons drifted into a level that the hole pulls down, so every functional's value may include some or all of that transfer. Its values, but for PBEsol's, are from a second start, which stops sooner, with less transfer of electrons, and where a transfer is real the first may be the better.", "r²SCAN": 689.93, "HSE06": 690.03, "PBEsol": 689.87}, {"member": "bare α-Al₂O₃(0001)", "note": "1s of F in MoF6, bonded to Mo, and to Al of the surface; its own record has a doubt; its sort is unchecked against measurements", "r²SCAN": 691.0, "HSE06": 691.01, "PBEsol": 690.95}, {"member": "bare anatase TiO₂(101)", "note": "1s of F in MoF6, bonded to Mo, and to Ti of the surface; its sort is unchecked against measurements", "r²SCAN": 690.65, "HSE06": 690.76, "PBEsol": 690.57}, {"member": "bare wurtzite ZnO(10-10)", "note": "1s of F in MoF6, bonded to Mo, and to Zn of the surface; its sort is unchecked against measurements", "r²SCAN": 689.76, "HSE06": 689.86, "PBEsol": 689.68}, {"member": "bare β-Ga₂O₃(010)", "note": "1s of F in MoF6, bonded to Mo, and to Ga of the surface; its own record has a doubt; its sort is unchecked against measurements", "r²SCAN": 691.03, "HSE06": 691.0, "PBEsol": 690.99}, {"member": "bare bixbyite In₂O₃(111)", "note": "1s of F in MoF6, bonded to Mo, and to In of the surface; its own record has a doubt; its sort is unchecked against measurements", "r²SCAN": 689.08, "HSE06": 689.01, "PBEsol": 689.03}, {"member": "bare hexagonal La₂O₃(0001)", "note": "1s of F in MoF6, bonded to Mo, and to 2 La of the surface; its own record has a doubt; its sort is unchecked against measurements. Its energy was slow to settle, as La₂O₃'s is without a hole too.", "r²SCAN": 689.11, "HSE06": 689.11, "PBEsol": 689.07}, {"member": "bare monoclinic HfO₂(-111)", "note": "1s of F in MoF6, bonded to Mo, and to Hf of the surface; its sort is unchecked against measurements", "r²SCAN": 690.83, "HSE06": 690.89, "PBEsol": 690.79}], "agreement": {"margin": 0.1, "all methods": {"on_each_member's_sign": {"agree": 8, "disagree": 0}, "on_each_pair's_order": {"agree": 26, "disagree": 0, "too_close_to_tell": 2}}, "HSE06 against r²SCAN": {"on_each_member's_sign": {"agree": 8, "disagree": 0}, "on_each_pair's_order": {"agree": 26, "disagree": 0, "too_close_to_tell": 2}, "mean_difference": 0.035, "mean_absolute_difference_as_percent_of_the_mean_size": 0.0, "mean_absolute_difference_in_changes_between_members_as_percent_of_their_mean_size": 8.4}, "PBEsol against r²SCAN": {"on_each_member's_sign": {"agree": 8, "disagree": 0}, "on_each_pair's_order": {"agree": 26, "disagree": 0, "too_close_to_tell": 2}, "mean_difference": -0.055, "mean_absolute_difference_as_percent_of_the_mean_size": 0.0, "mean_absolute_difference_in_changes_between_members_as_percent_of_their_mean_size": 2.0}}}, {"quantity": "shift from free MoF6's F bonded to Mo, in eV", "methods_and_checks": ["Plane-wave PAW DFT in VASP 6.6.1, as the difference of total energies with and without a core hole, corrected on a surface for the hole's periodic images. Each functional takes the same structure, which r²SCAN+rVV10 in our DFT code relaxed, mostly from a learned potential's proposal. Each element's binding energies are tied to one measured line, so the functionals' agreement on their size shows little, and it's their changes between members that test them. The runs have a frozen core, and on our test molecules r²SCAN's 2p shifts of Al, Si, P and S were on average 6 to 7% larger than all-electron PySCF's, by up to 0.6 eV, and some metals' were off by as large a share or more. A small shift whose initial- and final-state parts nearly cancel can be off by a larger one. A member with unlike atoms of an element gives the sort that its note names. Unless the quantity names an element, that atom can be of another element from one member to the next, as the one that binds comes first. Outside metals each face has its own zero, its vacuum level, so a change of binding energy between faces includes that of their potentials, and spectra wouldn't show it as it stands. Members can differ in their site and coverage, and their own records have the known errors."], "members": [{"member": "bare MgO(100)", "note": "1s of F in MoF6, bonded to Mo, and to Mg of the surface; counted from free MoF6's F bonded to Mo; its own record has a doubt; its sort is unchecked against measurements. Its energy was slow to settle, probably as electrons drifted into a level that the hole pulls down, so every functional's value may include some or all of that transfer. Its values, but for PBEsol's, are from a second start, which stops sooner, with less transfer of electrons, and where a transfer is real the first may be the better.", "r²SCAN": -3.21, "HSE06": -3.18, "PBEsol": -3.23}, {"member": "bare α-Al₂O₃(0001)", "note": "1s of F in MoF6, bonded to Mo, and to Al of the surface; counted from free MoF6's F bonded to Mo; its own record has a doubt; its sort is unchecked against measurements", "r²SCAN": -2.14, "HSE06": -2.2, "PBEsol": -2.14}, {"member": "bare anatase TiO₂(101)", "note": "1s of F in MoF6, bonded to Mo, and to Ti of the surface; counted from free MoF6's F bonded to Mo; its sort is unchecked against measurements", "r²SCAN": -2.49, "HSE06": -2.45, "PBEsol": -2.52}, {"member": "bare wurtzite ZnO(10-10)", "note": "1s of F in MoF6, bonded to Mo, and to Zn of the surface; counted from free MoF6's F bonded to Mo; its sort is unchecked against measurements", "r²SCAN": -3.39, "HSE06": -3.35, "PBEsol": -3.41}, {"member": "bare β-Ga₂O₃(010)", "note": "1s of F in MoF6, bonded to Mo, and to Ga of the surface; counted from free MoF6's F bonded to Mo; its own record has a doubt; its sort is unchecked against measurements", "r²SCAN": -2.11, "HSE06": -2.21, "PBEsol": -2.1}, {"member": "bare bixbyite In₂O₃(111)", "note": "1s of F in MoF6, bonded to Mo, and to In of the surface; counted from free MoF6's F bonded to Mo; its own record has a doubt; its sort is unchecked against measurements", "r²SCAN": -4.06, "HSE06": -4.2, "PBEsol": -4.07}, {"member": "bare hexagonal La₂O₃(0001)", "note": "1s of F in MoF6, bonded to Mo, and to 2 La of the surface; counted from free MoF6's F bonded to Mo; its own record has a doubt; its sort is unchecked against measurements. Its energy was slow to settle, as La₂O₃'s is without a hole too.", "r²SCAN": -4.03, "HSE06": -4.1, "PBEsol": -4.02}, {"member": "bare monoclinic HfO₂(-111)", "note": "1s of F in MoF6, bonded to Mo, and to Hf of the surface; counted from free MoF6's F bonded to Mo; its sort is unchecked against measurements", "r²SCAN": -2.31, "HSE06": -2.32, "PBEsol": -2.3}], "agreement": {"margin": 0.1, "all methods": {"on_each_member's_sign": {"agree": 8, "disagree": 0}, "on_each_pair's_order": {"agree": 26, "disagree": 0, "too_close_to_tell": 2}}, "HSE06 against r²SCAN": {"on_each_member's_sign": {"agree": 8, "disagree": 0}, "on_each_pair's_order": {"agree": 26, "disagree": 0, "too_close_to_tell": 2}, "mean_difference": -0.0338, "mean_absolute_difference_as_percent_of_the_mean_size": 2.1, "mean_absolute_difference_in_changes_between_members_as_percent_of_their_mean_size": 8.5}, "PBEsol against r²SCAN": {"on_each_member's_sign": {"agree": 8, "disagree": 0}, "on_each_pair's_order": {"agree": 26, "disagree": 0, "too_close_to_tell": 2}, "mean_difference": -0.00625, "mean_absolute_difference_as_percent_of_the_mean_size": 0.5, "mean_absolute_difference_in_changes_between_members_as_percent_of_their_mean_size": 2.0}}}, {"quantity": "shift from the substrate's own line, of a surface atom that the species has changed, in eV", "methods_and_checks": ["Plane-wave PAW DFT in VASP 6.6.1, as the difference of total energies with and without a core hole, corrected on a surface for the hole's periodic images. Each functional takes the same structure, which r²SCAN+rVV10 in our DFT code relaxed, mostly from a learned potential's proposal. Each element's binding energies are tied to one measured line, so the functionals' agreement on their size shows little, and it's their changes between members that test them. The runs have a frozen core, and on our test molecules r²SCAN's 2p shifts of Al, Si, P and S were on average 6 to 7% larger than all-electron PySCF's, by up to 0.6 eV, and some metals' were off by as large a share or more. A small shift whose initial- and final-state parts nearly cancel can be off by a larger one. A member with unlike atoms of an element gives the sort that its note names. Unless the quantity names an element, that atom can be of another element from one member to the next, as the one that binds comes first. Outside metals each face has its own zero, its vacuum level, so a change of binding energy between faces includes that of their potentials, and spectra wouldn't show it as it stands. Members can differ in their site and coverage, and their own records have the known errors."], "members": [{"member": "bare MgO(100)", "note": "2p3/2 of surface Mg bonded to 5 O, and to F of the species; its sort is unchecked against measurements", "r²SCAN": 0.75, "HSE06": 0.84, "PBEsol": 0.73}, {"member": "bare α-Al₂O₃(0001)", "note": "1s of surface O bonded to Al, and to Mo of the species; its own record has a doubt; its sort is unchecked against measurements. Its energy was slow to settle, probably as electrons drifted into a level that the hole pulls down, so every functional's value may include some or all of that transfer. Its values, but for PBEsol's, are from a second start, which stops sooner, with less transfer of electrons, and where a transfer is real the first may be the better.", "HSE06": 1.94, "PBEsol": 1.58}, {"member": "bare anatase TiO₂(101)", "note": "1s of surface O bonded to 3 Ti, and to Mo of the species; its sort is unchecked against measurements", "r²SCAN": 0.89, "HSE06": 0.98, "PBEsol": 0.83}, {"member": "bare wurtzite ZnO(10-10)", "note": "2p3/2 of surface Zn bonded to 3 O, and to F of the species; its sort is unchecked against measurements", "r²SCAN": 0.76, "HSE06": 0.85, "PBEsol": 0.68}, {"member": "bare β-Ga₂O₃(010)", "note": "2p3/2 of surface Ga bonded to 3 O, and to F of the species; its own record has a doubt; its sort is unchecked against measurements", "r²SCAN": -0.09, "HSE06": -0.11, "PBEsol": -0.07}, {"member": "bare bixbyite In₂O₃(111)", "note": "3d5/2 of surface In bonded to 5 O, and to F of the species; its own record has a doubt; its sort is unchecked against measurements", "r²SCAN": 0.14, "HSE06": 0.16, "PBEsol": 0.12}, {"member": "bare hexagonal La₂O₃(0001)", "note": "1s of surface O bonded to 2 La, and to Mo of the species; its own record has a doubt; its sort is unchecked against measurements. Its energy was slow to settle, as La₂O₃'s is without a hole too. Its values, but for PBEsol's, are from a second start, which stops sooner, with less transfer of electrons, and where a transfer is real the first may be the better.", "r²SCAN": 2.98, "PBEsol": 2.68}, {"member": "bare monoclinic HfO₂(-111)", "note": "4f7/2 of surface Hf bonded to 6 O, and to F of the species; the mean of 1 at -0.05 and 2 at 0.26 in r²SCAN; its sort is unchecked against measurements", "r²SCAN": 0.15, "HSE06": 0.19, "PBEsol": 0.14}]}, {"quantity": "Mo 3d5/2 binding energy from the clean face's vacuum level, in eV", "methods_and_checks": ["Plane-wave PAW DFT in VASP 6.6.1, as the difference of total energies with and without a core hole, corrected on a surface for the hole's periodic images. Each functional takes the same structure, which r²SCAN+rVV10 in our DFT code relaxed, mostly from a learned potential's proposal. Each element's binding energies are tied to one measured line, so the functionals' agreement on their size shows little, and it's their changes between members that test them. The runs have a frozen core, and on our test molecules r²SCAN's 2p shifts of Al, Si, P and S were on average 6 to 7% larger than all-electron PySCF's, by up to 0.6 eV, and some metals' were off by as large a share or more. A small shift whose initial- and final-state parts nearly cancel can be off by a larger one. A member with unlike atoms of an element gives the sort that its note names. Unless the quantity names an element, that atom can be of another element from one member to the next, as the one that binds comes first. Outside metals each face has its own zero, its vacuum level, so a change of binding energy between faces includes that of their potentials, and spectra wouldn't show it as it stands. Members can differ in their site and coverage, and their own records have the known errors."], "members": [{"member": "bare anatase TiO₂(101)", "note": "3d5/2 of Mo in MoF6, bonded to 6 F, and to O of the surface; its own record has a doubt; its sort is unchecked against measurements. Its energy was slow to settle, probably as electrons drifted into a level that the hole pulls down, so every functional's value may include some or all of that transfer. Its values, but for PBEsol's, are from a second start, which stops sooner, with less transfer of electrons, and where a transfer is real the first may be the better.", "r²SCAN": 240.42, "HSE06": 241.61, "PBEsol": 239.67}, {"member": "bare wurtzite ZnO(10-10)", "note": "3d5/2 of Mo in MoF6, bonded to 6 F, and to O of the surface; its own record has a doubt; its sort is unchecked against measurements. Its energy was slow to settle, probably as electrons drifted into a level that the hole pulls down, so every functional's value may include some or all of that transfer. Its values, but for PBEsol's, are from a second start, which stops sooner, with less transfer of electrons, and where a transfer is real the first may be the better.", "r²SCAN": 239.05, "HSE06": 240.34, "PBEsol": 238.41}, {"member": "bare β-Ga₂O₃(010)", "note": "3d5/2 of Mo in MoF6, bonded to 6 F, and to O of the surface; its own record has a doubt; its sort is unchecked against measurements. Its energy was slow to settle, probably as electrons drifted into a level that the hole pulls down, so every functional's value may include some or all of that transfer.", "r²SCAN": 239.73, "HSE06": 240.9, "PBEsol": 239.19}, {"member": "bare bixbyite In₂O₃(111)", "note": "3d5/2 of Mo in MoF6, bonded to 6 F, and to O of the surface; its own record has a doubt; its sort is unchecked against measurements. Its energy was slow to settle, probably as electrons drifted into a level that the hole pulls down, so every functional's value may include some or all of that transfer.", "r²SCAN": 239.1, "HSE06": 240.22, "PBEsol": 238.52}, {"member": "bare hexagonal La₂O₃(0001)", "note": "3d5/2 of Mo in MoF6, bonded to 6 F, and to O of the surface; its own record has a doubt; its sort is unchecked against measurements. Its energy was slow to settle, as La₂O₃'s is without a hole too.", "r²SCAN": 238.33, "HSE06": 239.59, "PBEsol": 237.76}], "agreement": {"margin": 0.1, "all methods": {"on_each_member's_sign": {"agree": 5, "disagree": 0}, "on_each_pair's_order": {"agree": 9, "disagree": 1}}, "HSE06 against r²SCAN": {"on_each_member's_sign": {"agree": 5, "disagree": 0}, "on_each_pair's_order": {"agree": 9, "disagree": 0, "too_close_to_tell": 1}, "mean_difference": 1.21, "mean_absolute_difference_as_percent_of_the_mean_size": 0.5, "mean_absolute_difference_in_changes_between_members_as_percent_of_their_mean_size": 8.8}, "PBEsol against r²SCAN": {"on_each_member's_sign": {"agree": 5, "disagree": 0}, "on_each_pair's_order": {"agree": 9, "disagree": 0, "too_close_to_tell": 1}, "mean_difference": -0.616, "mean_absolute_difference_as_percent_of_the_mean_size": 0.3, "mean_absolute_difference_in_changes_between_members_as_percent_of_their_mean_size": 10.1}}}, {"quantity": "shift from free MoF6's Mo bonded to 6 F, in eV", "methods_and_checks": ["Plane-wave PAW DFT in VASP 6.6.1, as the difference of total energies with and without a core hole, corrected on a surface for the hole's periodic images. Each functional takes the same structure, which r²SCAN+rVV10 in our DFT code relaxed, mostly from a learned potential's proposal. Each element's binding energies are tied to one measured line, so the functionals' agreement on their size shows little, and it's their changes between members that test them. The runs have a frozen core, and on our test molecules r²SCAN's 2p shifts of Al, Si, P and S were on average 6 to 7% larger than all-electron PySCF's, by up to 0.6 eV, and some metals' were off by as large a share or more. A small shift whose initial- and final-state parts nearly cancel can be off by a larger one. A member with unlike atoms of an element gives the sort that its note names. Unless the quantity names an element, that atom can be of another element from one member to the next, as the one that binds comes first. Outside metals each face has its own zero, its vacuum level, so a change of binding energy between faces includes that of their potentials, and spectra wouldn't show it as it stands. Members can differ in their site and coverage, and their own records have the known errors."], "members": [{"member": "bare anatase TiO₂(101)", "note": "3d5/2 of Mo in MoF6, bonded to 6 F, and to O of the surface; counted from free MoF6's Mo bonded to 6 F; its own record has a doubt; its sort is unchecked against measurements. Its energy was slow to settle, probably as electrons drifted into a level that the hole pulls down, so every functional's value may include some or all of that transfer. Its values, but for PBEsol's, are from a second start, which stops sooner, with less transfer of electrons, and where a transfer is real the first may be the better.", "r²SCAN": -3.26, "HSE06": -3.21, "PBEsol": -3.24}, {"member": "bare wurtzite ZnO(10-10)", "note": "3d5/2 of Mo in MoF6, bonded to 6 F, and to O of the surface; counted from free MoF6's Mo bonded to 6 F; its own record has a doubt; its sort is unchecked against measurements. Its energy was slow to settle, probably as electrons drifted into a level that the hole pulls down, so every functional's value may include some or all of that transfer. Its values, but for PBEsol's, are from a second start, which stops sooner, with less transfer of electrons, and where a transfer is real the first may be the better.", "r²SCAN": -4.62, "HSE06": -4.49, "PBEsol": -4.5}, {"member": "bare β-Ga₂O₃(010)", "note": "3d5/2 of Mo in MoF6, bonded to 6 F, and to O of the surface; counted from free MoF6's Mo bonded to 6 F; its own record has a doubt; its sort is unchecked against measurements. Its energy was slow to settle, probably as electrons drifted into a level that the hole pulls down, so every functional's value may include some or all of that transfer.", "r²SCAN": -3.94, "HSE06": -3.93, "PBEsol": -3.73}, {"member": "bare bixbyite In₂O₃(111)", "note": "3d5/2 of Mo in MoF6, bonded to 6 F, and to O of the surface; counted from free MoF6's Mo bonded to 6 F; its own record has a doubt; its sort is unchecked against measurements. Its energy was slow to settle, probably as electrons drifted into a level that the hole pulls down, so every functional's value may include some or all of that transfer.", "r²SCAN": -4.57, "HSE06": -4.61, "PBEsol": -4.39}, {"member": "bare hexagonal La₂O₃(0001)", "note": "3d5/2 of Mo in MoF6, bonded to 6 F, and to O of the surface; counted from free MoF6's Mo bonded to 6 F; its own record has a doubt; its sort is unchecked against measurements. Its energy was slow to settle, as La₂O₃'s is without a hole too.", "r²SCAN": -5.35, "HSE06": -5.24, "PBEsol": -5.15}], "agreement": {"margin": 0.1, "all methods": {"on_each_member's_sign": {"agree": 5, "disagree": 0}, "on_each_pair's_order": {"agree": 9, "disagree": 1}}, "HSE06 against r²SCAN": {"on_each_member's_sign": {"agree": 5, "disagree": 0}, "on_each_pair's_order": {"agree": 9, "disagree": 0, "too_close_to_tell": 1}, "mean_difference": 0.052, "mean_absolute_difference_as_percent_of_the_mean_size": 1.6, "mean_absolute_difference_in_changes_between_members_as_percent_of_their_mean_size": 9.1}, "PBEsol against r²SCAN": {"on_each_member's_sign": {"agree": 5, "disagree": 0}, "on_each_pair's_order": {"agree": 9, "disagree": 0, "too_close_to_tell": 1}, "mean_difference": 0.146, "mean_absolute_difference_as_percent_of_the_mean_size": 3.4, "mean_absolute_difference_in_changes_between_members_as_percent_of_their_mean_size": 9.5}}}]}